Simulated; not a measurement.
{"formula": "CsLaMnS3", "space_group": "Cmcm", "property": "effective masses", "method": {"name": "r²SCAN+rVV10 without spin–orbit coupling or phonons, as the bare bands' conductivity masses, averaged over each edge's carriers at 300 K", "program": "The DFT code and BoltzTraP2 26.3.1", "known_error": "We have no test on magnets or on bands as narrow as its holes', whose masses depend strongly on the functional, and whose real carriers often hop as small polarons."}, "notes": ["A carrier's mass is the harmonic mean over directions.", "The distance to the next band is the least at one k-point, among the states within 0.1 eV of the edge.", "The masses are averaged over magnetic domains.", "The moments are held in their order, which a real crystal may have lost at 300 K. Another order, even of nearly the same energy, can halve or double a heavy mass.", "The remaining notes are on the crystal's structure and ground state.", "Without a U, the gap in r²SCAN+rVV10 of a compound with moments on an open d shell can be several times too narrow.", "r²SCAN+rVV10 can choose the wrong magnetic order, or give one to a crystal that really has none."], "values": {"electron_mass_mₑ": 2.4, "electron_masses_by_direction_mₑ": {"along c": 1.1, "along a": 3.5, "along b": 16}, "electron_density_of_states_mass_mₑ": 2.9, "effective_density_of_conduction_states_at_300_K_per_cm3": 1.2e+20, "distance_to_the_next_conduction_band_of_its_spin_eV": 0.13, "hole_mass_mₑ": 3.8, "hole_masses_by_direction_mₑ": {"along a": 2.2, "along c": 5.4, "along b": 7.3}, "hole_density_of_states_mass_mₑ": 4.7, "effective_density_of_valence_states_at_300_K_per_cm3": 2.6e+20, "distance_to_the_next_valence_band_of_its_spin_eV": 0.0}, "structure": {"cell": {"a": 4.226, "b": 15.056, "c": 11.248}, "sites": [["Cs", "4c", 0, 0.2614, 0.25], ["La", "4a", 0, 0, 0], ["Mn", "4c", 0, 0.5389, 0.25], ["S", "4c", 0, 0.9523, 0.25], ["S", "8f", 0, 0.3807, 0.5698]], "relaxed_in": "r²SCAN+rVV10", "starting_structure": "a calculated one from the Open Quantum Materials Database"}, "ground_state": {"method": "r²SCAN+rVV10", "program": "dft", "energy_above_hull_meV_per_atom": 33, "magnetic_order": "antiferromagnetic"}, "notes_on_the_results": {"notes": ["The magnetic cell is twice as large as the crystal's primitive cell. That folds the bands, so the next band can be the same one, brought from another wavevector."]}, "run_times": {"this_property": ["r²SCAN+rVV10 single point with band energies, 6 runs (24 atoms, 60 k-points, spin-polarised): from 11 s (bands at 1 k-point) to 6.5 min (bands at 320 k-points) on 16 vCPUs, summing to 16 min.", "BoltzTraP2, band interpolation and Boltzmann transport (24 atoms, 14 bands, 468 irreducible k-points): 4 s on 4 vCPUs (AMD EPYC).", "Together these used 4.2 vCPU-hours."]}}